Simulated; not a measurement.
{"formula": "YSnBi2", "space_group": "P4/mmm", "property": "electric field gradients and quadrupole couplings", "method": {"name": "r²SCAN+rVV10", "program": "dft", "known_error": "In our tests on 74 crystals, 83 quadrupole couplings of various elements lay typically 10% from the measured ones, and within 25% four times in five, though small ones can be far off."}, "notes": ["The gradients are for atoms at rest. Vzz is the tensor's principal value of largest size. A coupling is the size of eQVzz/h, for the isotope's tabulated quadrupole moment Q (Stone, IAEA, INDC(NDS)-0833, 2021, and for Bi arXiv:2503.19488). The gradients are calculated with harder PAW data than usual, which can change the gradients at elements other than Bi by about a tenth.", "Spin–orbit coupling is left out, which can move the gradients at and beside Sn and Bi. In our tests it moved some heavy elements' by next to nothing, and Bi's in Bi₂Se₃ by over half."], "caution": "Some of these results are doubtful; see the notes after them.", "structure": {"cell": {"a": 4.227, "c": 6.45}, "sites": [["Y", "1a", 0, 0, 0], ["Sn", "1b", 0, 0, 0.5], ["Bi", "2h", 0.5, 0.5, 0.243]], "relaxed_in": "r²SCAN+rVV10", "starting_structure": "a calculated one from the Alexandria database"}, "values": {"sites": {"Y": {"Vzz_1e21_V_per_m2": -2.81, "asymmetry": 0.0}, "Sn": {"Vzz_1e21_V_per_m2": -40.0, "asymmetry": 0.0}, "Bi": {"Vzz_1e21_V_per_m2": 40.3, "asymmetry": 0.0, "Vzz_axis": "along c (towards a neighbouring Bi)", "isotope": "209Bi", "quadrupole_coupling_size_MHz": 412, "highest_NQR_line_MHz": 68.6}}}, "ground_state": {"method": "r²SCAN+rVV10", "program": "dft", "energy_above_hull_meV_per_atom": 147, "magnetic_order": "none"}, "notes_on_the_results": {"notes": ["By Löwdin's projections, Bi's p orbital along the axis of Vzz holds 0.99 electrons, and the two across it 1.19 each on average. These counts move charge from anions to cations, so they compare only between sites with like neighbours, and to about 0.03 electron. In our tests an imbalance of under 0.2 electron followed the gradient poorly.", "At Y and Sn, a coarser mesh of k-points may change the gradient by up to a quarter, or by 0.04 × 10²¹ V/m² where it is small."]}, "run_times": {"this_property": ["r²SCAN+rVV10 single point with electric field gradients, 2 runs (4 atoms, 800 eV cutoff): 19 s (3,528 k-points) and 37 s (8,664 k-points) on 16 vCPUs (AMD EPYC).", "r²SCAN+rVV10 single point (4 atoms, 1,792 k-points): 24 s on 4 vCPUs (AMD EPYC).", "Together these used 17 vCPU-minutes."]}}